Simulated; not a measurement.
{"formula": "KZnF3", "space_group": "Pm-3m", "property": "relaxed structure and ground state", "method": {"name": "BLYP", "program": "dft", "in_general": "The crystal is relaxed with density functional theory in a plane-wave PAW code, using BLYP, a GGA functional, with spin. DFT starts from a learned potential's guess (PET-MAD or PET-OMat) where that lies near the starting structure, and from the starting structure too where the guess goes far. A few collinear magnetic orders are tried wherever a moment survives, and the relaxation keeps the starting symmetry unless such an order lowers it. All this is at 0 K, for perfectly ordered crystals, without zero-point energy, spin–orbit coupling, a Hubbard U or long-range dispersion forces."}, "structure": {"cell": {"a": 4.162}, "sites": [["K", "1a", 0, 0, 0], ["Zn", "1b", 0.5, 0.5, 0.5], ["F", "3c", 0, 0.5, 0.5]], "relaxed_in": "BLYP", "starting_structure": "a measured one from the Crystallography Open Database", "before_relaxation": {"space_group": "Pm-3m", "cell": {"a": 4.05}, "sites": [["K", "1a", 0, 0, 0], ["Zn", "1b", 0.5, 0.5, 0.5], ["F", "3c", 0, 0.5, 0.5]]}}, "values": {"volume_Å3_per_atom": 14.42, "density_g_per_cm3": 3.72, "formation_energy_eV_per_atom": -2.639, "band_gap_eV": 3.7, "least_direct_gap_eV": 5.07, "magnetic_order": "none"}, "measured": ["Measured at an unlisted temperature: a = 4.050 Å (Wyckoff, The Structure of Crystals, second edition, 1931; COD 5910077). Cells that old were often given in kX units, and so may be 0.2% too short. The relaxed volume is 8.5% larger."], "notes_on_the_results": {"notes": ["Relaxed KZnF₃: space group Pm-3m, 5 atoms in the primitive cell, 14.42 Å³ per atom, 3.72 g/cm³", "Neighbours: K has 12 F at 2.94 Å [KF₁₂ cuboctahedron]. Zn has 6 F at 2.08 Å [ZnF₆ octahedron]. F has 2 Zn at 2.08 Å (180° apart) and 4 K at 2.94 Å. The shortest K–Zn distance is 3.60 Å.", "Formation energy: −2.639 eV per atom, from bcc K (space group Im-3m), hcp Zn (space group P6_3/mmc) and F₂ molecules.", "Magnetism: no moments survive from a start with parallel spins.", "Band gap (BLYP): 3.70 eV, indirect, from R to Γ. The least direct gap is 5.07 eV, at Γ."]}, "run_times": {"this_calculation": ["BLYP single point, 2 runs (5 atoms): 2 s (500 k-points) and 3 s (128 k-points, spin-polarised) on 4 vCPUs (Intel Xeon).", "BLYP relaxation (5 atoms, 128 k-points, 7 steps): 6 s on 4 vCPUs (AMD EPYC).", "BLYP single point with band energies, 2 runs (5 atoms, 128 k-points): 1 s (bands at 4 k-points) and 2 s (bands at 49 k-points) on 4 vCPUs.", "Together these used 56 vCPU-seconds."]}}